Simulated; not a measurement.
{"formula": "AgCd2AlS4", "space_group": "I-42m", "property": "thermal expansion", "method": {"name": "the quasi-harmonic approximation to first order (Grüneisen's relation), by finite displacements in r²SCAN", "program": "The DFT code for the forces and stresses, with our own scripts for the phonons and their sums", "known_error": "In our test of r²SCAN on 31 insulators without moments, mostly simple and all bonded in three dimensions, the mean coefficient near 300 K was typically 9% from the measured one, and nine in ten were within 20%, while the seven whose axes were compared, all uniaxial, were typically 1 × 10⁻⁶/K off along an axis and 4 at worst, which a crystal that expands more may exceed."}, "notes": ["The phonons are frozen waves at 3 special wavevectors, in supercells of up to 32 atoms, with the crystal pulled and pushed by up to 0.8%.", "The modes and the stiffness are kept as at 0 K, so above 300 K a real crystal's coefficient usually rises further than these do.", "The full quasi-harmonic approximation, which lets the crystal soften as it swells and here, as a simplification, takes each frequency as a straight line in the strain, tends to overshoot in insulators.", "The listed modes are at the volume of 0 K, and their Grüneisen parameters are for pressure from all sides. A single mode's is less sure than a group's, above all at a low frequency.", "Left out are defects, melting and other changes of phase, and any anharmonicity beyond the modes' shift with strain.", "A mean coefficient is over the directions, and at one temperature unless a range is named. The bulk moduli are Reuss's bound. Those at 0 and 300 K are the static lattice's at those temperatures' volumes, so they have only the softening that comes from swelling. The modes are grouped by frequency, and their Grüneisen parameters are weighted by heat capacity. Those, the thermal pressures and any compliances are at the volume of 0 K with zero-point motion, and the mean coefficient is the thermal pressure over three times the modulus there.", "Wavevectors q are in the reciprocal axes of the conventional cell.", "The remaining notes are on the crystal's structure and ground state.", "r²SCAN puts Cu's and Ag's filled d levels too high, so such a compound's gap is typically 0.6 to 1.1 eV too narrow, and can close."], "values": {"mean_linear_expansion_at_300_K_1e-6_per_K": 5.3, "expansion_by_axis_at_300_K_1e-6_per_K": {"a": 8.8, "b": 8.8, "c": -1.5}, "thermal_pressure_by_axis_at_300_K_MPa_per_K": {"a": 1.1, "b": 1.1, "c": 0.86}, "compliances_at_0_K_per_TPa": {"S11 + S12": 19.4, "S13": -14.6, "S33": 35.6}, "mean_linear_expansion_by_temperature_1e-6_per_K": {"100 K": 1.2, "200 K": 4.2, "300 K": 5.3, "400 K": 5.8, "500 K": 6.0, "700 K": 6.2, "1000 K": 6.4, "1300 K": 6.4}, "mean_linear_expansion_from_300_to_1000_K_1e-6_per_K": 6.1, "fully_quasi_harmonic_expansion_at_300_K_1e-6_per_K": 5.5, "mean_gruneisen_parameter_at_300_K": 0.63, "mean_frequency_by_third_of_the_modes_cm-1": {"lowest": 57, "middle": 196, "highest": 348}, "gruneisen_parameter_by_third_of_the_modes": {"lowest": -0.6, "middle": 1.4, "highest": 1.3}, "part_of_mean_expansion_by_third_of_the_modes_1e-6_per_K": {"lowest": -2.0, "middle": 4.1, "highest": 3.2}, "thermal_pressure_at_300_K_MPa_per_K": 1.0, "zero_point_swelling_percent_of_volume": 0.47, "volume_at_300_K_Å3_per_atom": 23.43, "density_at_300_K_g_per_cm3": 4.32, "static_bulk_modulus_GPa": 64, "bulk_modulus_at_0_K_GPa": 63, "bulk_modulus_at_300_K_GPa": 63, "heat_capacity_at_constant_pressure_at_300_K_J_per_K_mol_atoms": 22.6, "specific_heat_at_300_K_J_per_g_K": 0.371, "calculated_wavevectors": [{"at": "q = (1/4, 1/4, 1/2)", "percent_of_zone": 50.0, "modes_as_cm-1_and_gruneisen_parameter": [[34, -1.6], [37, -1.3], [43, -2.2], [49, -0.3], [57, -1.2], [65, 0.6], [80, 0.2], [85, 0.2], [105, 1.0], [160, 1.6], [163, 1.9], [195, 0.95], [223, 1.33], [232, 1.66], [240, 1.55], [248, 1.43], [261, 1.6], [275, 1.41], [295, 1.21], [300, 1.29], [350, 1.08], [422, 1.24], [431, 1.33], [448, 1.21]]}, {"at": "q = (1/4, 1/4, 0)", "percent_of_zone": 25.0, "modes_as_cm-1_and_gruneisen_parameter": [[31, -1.3], [39, -0.2], [41, -2.6], [47, -1.0], [61, -0.6], [73, 1.1], [78, 0.0], [79, 0.6], [99, 0.6], [158, 1.4], [161, 1.9], [200, 1.13], [221, 1.27], [232, 1.71], [240, 1.5], [248, 1.38], [262, 1.54], [275, 1.34], [299, 1.31], [301, 1.25], [349, 1.08], [415, 1.26], [430, 1.34], [452, 1.22]]}, {"at": "q = (1/4, 1/4, 1)", "percent_of_zone": 25.0, "modes_as_cm-1_and_gruneisen_parameter": [[40, -1.7], [44, -0.1], [46, -1.8], [50, 0.2], [58, -1.2], [63, -0.7], [78, 0.0], [80, 0.1], [113, 1.1], [165, 1.9], [165, 1.7], [188, 0.87], [227, 1.33], [232, 1.6], [242, 1.53], [246, 1.52], [259, 1.67], [275, 1.47], [290, 1.2], [300, 1.27], [350, 1.07], [428, 1.22], [432, 1.31], [444, 1.2]]}]}, "structure": {"cell": {"a": 5.818, "c": 10.997}, "sites": [["Ag", "2a", 0, 0, 0], ["Cd", "4d", 0, 0.5, 0.25], ["Al", "2b", 0, 0, 0.5], ["S", "8i", 0.2271, 0.2271, 0.3843]], "relaxed_in": "r²SCAN", "starting_structure": "a calculated one, made by putting other elements into a structure from the Materials Project or the Crystallography Open Database and relaxing it with the learned potential PET-OMat"}, "ground_state": {"method": "r²SCAN", "program": "dft", "energy_above_hull_meV_per_atom": 0, "magnetic_order": "none"}, "notes_on_the_results": {"notes": ["As a check, a set that samples the zone more coarsely (2 special wavevectors, in supercells of up to 32 atoms) gives a mean coefficient of 5.3 × 10⁻⁶/K and a mean Grüneisen parameter of 0.62, both at 300 K. Along an axis the two sets' coefficients differ by up to 1.1 × 10⁻⁶/K. Both sets were chosen by the learned potentials PET-OMAD and PET-MAD, which give 5.1 and 5.8 × 10⁻⁶/K for the mean coefficient at 300 K, on structures that the potentials relaxed and DFT didn't.", "In the coarser set of wavevectors, the Grüneisen parameters of the groups of modes differ by up to 0.04, and their mean frequencies by up to 1%.", "Modes with a negative Grüneisen parameter, which stiffen as the crystal swells, take 2.4 × 10⁻⁶/K from the mean coefficient, which is 31% of what the rest adds. In the coarser set that share is 31%. They lie at 44 cm⁻¹ on average, with 51% of their kinetic energy on Cd.", "In DFT the crystal has no imaginary mode at the wavevectors that were calculated for these numbers, near the volume that zero-point motion gives it. It is stable throughout the zone in the learned potentials PET-OMAD, PET-MAD and PET-OMat, on structures that the potentials relaxed and DFT didn't.", "A separate calculation of its harmonic spectrum, by frozen waves, found no imaginary mode at its own wavevectors."]}, "run_times": {"this_property": ["The learned potential PET-OMAD, relaxation, and quasi-harmonic phonons in supercells (8-atom unit cell): 1.8 min on 4 vCPUs (AMD EPYC).", "The learned potential PET-MAD, relaxation, and quasi-harmonic phonons in supercells (8-atom unit cell): 2.8 min on 4 vCPUs (AMD EPYC).", "The learned potential PET-OMat, relaxation, and quasi-harmonic phonons in supercells (8-atom unit cell): 1.9 min on 4 vCPUs (AMD EPYC).", "r²SCAN single point, 14 runs (8 atoms, 147 k-points): 11 to 16 s each on 4 vCPUs (AMD EPYC), summing to 3.0 min.", "r²SCAN single point, 112 runs (32 atoms): from 19 s (32 k-points) to 40 s (36 k-points) on 16 vCPUs (AMD EPYC), summing to 52 min.", "Together these used 14 vCPU-hours."]}}